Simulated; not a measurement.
{"formula": "Cs2SnP2", "space_group": "Ibam", "property": "relaxed structure and formation energy", "method": {"name": "r²SCAN+rVV10", "program": "dft"}, "notes": ["A learned potential took the relaxation's first steps, and DFT finished it. No distortion of lower symmetry was looked for, except any that an order of spins or orbitals brings, so the crystal may be unstable against one.", "The values with spin–orbit coupling rest on a further run, with no atom moved. All the others leave it out.", "The hull is built from a list of measured and predicted phases of these elements, in the same method. Most of those were relaxed by a learned potential and then loosely by DFT, which in a few left the potential's cell as it was.", "The formation energy is relative to bcc Cs, grey Sn and black P (measured enthalpies usually start from red P or else from white P, which lies higher).", "Our list of phases has no other structure of this formula, so none was compared.", "The gap in r²SCAN+rVV10 is typically 20 to 30% too narrow, by our tests."], "values": {"formation_energy_eV_per_atom": -0.531, "energy_above_hull_meV_per_atom": 9, "cohesive_energy_eV_per_atom": 2.95, "band_gap_eV": 1.57, "gap_is_direct": false, "least_direct_gap_eV": 1.94, "density_g_per_cm3": 4.05, "volume_Å3_per_atom": 36.65, "magnetic_order": "none", "formation_energy_with_spin_orbit_eV_per_atom": -0.53, "band_gap_with_spin_orbit_eV": 1.58, "least_direct_gap_with_spin_orbit_eV": 1.94, "dimensions_of_bonding": 3, "is_polar": false, "nearest_neighbours_Å": {"Sn–P": 2.54, "Cs–P": 3.67}, "neighbours": {"Cs": "6 P at 3.67 to 3.99 Å and 2 Sn at 3.77 Å", "Sn": "4 P at 2.54 Å [SnP₄ tetrahedron, angles 97 to 118°]", "P": "2 Sn at 2.54 Å (83° apart) and 6 Cs at 3.67 to 3.99 Å"}, "shortest_distances_of_other_pairs_Å": {"Sn–Sn": 3.37}, "lowest_mixture_of_other_formulas": [{"formula": "Cs2P3", "space_group": "Fmmm", "share_of_atoms": 0.667, "formation_energy_eV_per_atom": -0.621, "structure_is_from": "the Materials Project"}, {"formula": "CsSn", "space_group": "I4_1/acd", "share_of_atoms": 0.239, "formation_energy_eV_per_atom": -0.445, "structure_is_from": "the Materials Project"}, {"formula": "Cs4Sn23", "space_group": "Pm-3n", "share_of_atoms": 0.095, "formation_energy_eV_per_atom": -0.206, "structure_is_from": "the Materials Project"}], "energy_above_that_mixture_meV_per_atom": 9}, "structure": {"cell": {"a": 7.574, "b": 14.368, "c": 6.735}, "sites": [["Cs", "8j", 0.1559, 0.351, 0], ["Sn", "4a", 0, 0, 0.25], ["P", "8j", 0.1734, 0.096, 0]], "relaxed_in": "r²SCAN+rVV10", "before_relaxation": {"source": "a calculated one, made by putting other elements into a structure from the Materials Project or the Crystallography Open Database and relaxing it with the learned potential PET-OMat", "space_group": "Ibam", "cell": {"a": 7.712, "b": 14.529, "c": 6.859}, "sites": [["Cs", "8j", 0.1596, 0.3517, 0], ["Sn", "4a", 0, 0, 0.25], ["P", "8j", 0.1728, 0.0951, 0]]}}, "notes_on_the_results": {"notes": ["Through its 4 P, Sn shares edges with 2 Sn. That count leaves out Cs.", "The relaxed crystal is itself among the listed phases, one built by analogy with a form of Cs₂SnAs₂.", "No moments survive from a start with parallel spins.", "The band gap is indirect, from the zone-boundary point k = (0, 1, 0) to a point near k = (0.24, 0, 0.41). The least direct gap lies at a point near k = (0, 0, 0.57). Here k is in the reciprocal axes of the conventional cell."], "on_the_method": {"known_error": "On compounds with a large volume per atom in our tests, it missed measured formation enthalpies by 0.06 eV per atom and volumes by 1.7% on average. Its competing phases and elements may have used any of our builds. Put on one zero, their energies agreed within 0.13 meV per atom in nine of ten, but about one magnetic run in fifty ended in another state."}}, "run_times": {"relaxation_and_ground_state": ["The learned potential PET-MAD, first guess at the structure, which DFT may not use (10 atoms): 13 s on 4 vCPUs (Intel Xeon).", "r²SCAN+rVV10 single point, 2 runs (10 atoms): 6 s (16 k-points) and 12 s (32 k-points, spin-polarised) on 4 vCPUs (Intel Xeon).", "r²SCAN+rVV10 relaxation (10 atoms, 32 k-points, 6 steps): 17 s on 4 vCPUs (Intel Xeon).", "r²SCAN+rVV10 relaxation (10 atoms, 120 k-points, 2 steps): 6 s on 16 vCPUs (Intel Xeon).", "r²SCAN+rVV10 single point with band energies (10 atoms, 32 k-points, bands at 61 k-points): 9 s on 16 vCPUs (Intel Xeon).", "r²SCAN+rVV10 single point with band energies, 2 runs (10 atoms, 32 k-points): 13 s (bands at 15 k-points) and 20 s (bands at 30 k-points) on 4 vCPUs (Intel Xeon).", "r²SCAN+rVV10+SOC single point with band energies (10 atoms, 16 k-points, bands at 12 k-points): 8 s on 16 vCPUs (Intel Xeon).", "Together these used 12 vCPU-minutes."]}}